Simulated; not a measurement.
{"formula": "Ca3Fe2Si3O12", "space_group": "Ia-3d", "property": "the elastic constants, and the bulk, shear and Young's moduli, in a hybrid", "method": {"name": "small strains in a hybrid, starting from the crystal as relaxed in r²SCAN0", "program": "dft", "run_in": "r²SCAN0", "as_run": ["The DFT code strained the relaxed crystal in r²SCAN0. Its stresses aren't corrected for its coarse k-mesh, since r²SCAN may not hold this insulator's state."], "in_general": "The crystal is strained slightly along each independent direction, in the hybrid that relaxed it and its own magnetic order. Each cell's atoms are relaxed on a coarse k-mesh, and r²SCAN's change of stress on a fine one corrects for that, except in a magnetic or correlated insulator, or where a strain nearly closes r²SCAN's gap. The moduli are Hill's means at 0 K. The DFT code relaxes the crystal and each strained cell's atoms, and gives the stresses. Our own scripts combine them and fit the constants."}, "caution": "Some of these results are doubtful; see the notes after them.", "values": {"bulk_modulus_in_GPa": 165, "shear_modulus_in_GPa": 95, "Young's_modulus_in_GPa": 239}, "structure": {"cell": {"a": 12.001}, "sites": [["Ca", "24c", 0.125, 0, 0.25], ["Fe", "16a", 0, 0, 0], ["Si", "24d", 0.375, 0, 0.25], ["O", "96h", 0.0395, 0.0484, 0.6555]], "relaxed_in": "r²SCAN0", "starting_structure": "a measured one from the Crystallography Open Database"}, "notes_on_the_results": {"notes": ["The DFT code strained the relaxed crystal in r²SCAN0. Its stresses aren't corrected for its coarse k-mesh, since r²SCAN may not hold this insulator's state.", "Elastic constants in GPa (atoms relaxed under strains of about 1%, averaged over magnetic domains): C₁₁ = 306, C₁₂ = 94.9, C₄₄ = 88.3.", "A polycrystal, by Hill's mean: bulk modulus 165 GPa, shear modulus 94.9 GPa, Young's modulus 239 GPa, Poisson's ratio 0.26."]}, "run_times": {"this_calculation": ["r²SCAN0 relaxation in a fixed cell for the elastic constants, 5 runs (80 atoms, 2 k-points, spin-polarised): from 72 s to 5.7 min (both of those: 5 steps) on 16 vCPUs, summing to 13 min."]}}